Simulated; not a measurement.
{"formula": "V5W4", "space_group": "P-3m1", "property": "relaxed structure and formation energy", "method": {"name": "r²SCAN", "program": "dft", "known_error": "On alloys and other crystals with few anions or none in our tests, it missed measured formation enthalpies by 0.05 eV per atom and volumes by 1.5% on average. Its competing phases and elements may have used any of our builds. Put on one zero, their energies agreed within 0.13 meV per atom in nine of ten, but about one magnetic run in fifty ended in another state."}, "notes": ["A learned potential took the relaxation's first steps, and DFT finished it. No distortion of lower symmetry was looked for, except any that an order of spins or orbitals brings, so the crystal may be unstable against one.", "The values with spin–orbit coupling rest on a further run, with no atom moved. All the others leave it out.", "The hull is built from a list of measured and predicted phases of these elements, in the same method. Most of those were relaxed by a learned potential and then loosely by DFT, which in a few left the potential's cell as it was.", "In our tests the cohesive energies of 22 transition metals missed by 0.4 eV per atom on average, and a compound carries its elements' errors in proportion.", "The states at the Fermi level are averaged over about 0.1 eV.", "A label such as V1 counts that element's sites, in the structure's order.", "The formation energy is relative to bcc V and bcc W."], "structure": {"cell": {"a": 4.335, "c": 7.929}, "sites": [["V", "1a", 0, 0, 0], ["V", "2d", "1/3", "2/3", 0.2233], ["V", "2d", "1/3", "2/3", 0.5563], ["W", "2c", 0, 0, 0.3344], ["W", "2d", "1/3", "2/3", 0.8881]], "relaxed_in": "r²SCAN", "before_relaxation": {"source": "a guess, made by putting other elements into another crystal's structure, and relaxing or resizing it with learned potentials", "space_group": "P-3m1", "cell": {"a": 4.331, "c": 7.95}, "sites": [["V", "1a", 0, 0, 0], ["V", "2d", "1/3", "2/3", 0.2238], ["V", "2d", "1/3", "2/3", 0.5551], ["W", "2c", 0, 0, 0.3343], ["W", "2d", "1/3", "2/3", 0.8884]]}}, "values": {"formation_energy_eV_per_atom": -0.072, "energy_above_hull_meV_per_atom": 4, "cohesive_energy_eV_per_atom": 6.21, "band_gap_eV": 0.0, "states_at_fermi_level_per_eV_per_atom": 1.01, "unenhanced_sommerfeld_coefficient_mJ_per_K2_per_mol_of_atoms": 2.38, "density_g_per_cm3": 12.74, "volume_Å3_per_atom": 14.34, "magnetic_order": "none", "formation_energy_with_spin_orbit_eV_per_atom": -0.062, "band_gap_with_spin_orbit_eV": 0.0, "states_at_fermi_level_with_spin_orbit_per_eV_per_atom": 1.0, "dimensions_of_bonding": 3, "is_polar": false, "nearest_neighbours_Å": {"V–W": 2.63, "W–W": 2.63, "V–V": 2.64}, "neighbours": {"V1": "8 W (2 at 2.65 and 6 at 2.66 Å) and 6 V at 3.07 Å", "V2": "7 V (1 at 2.64, 3 at 3.05 and 3 at 3.07 Å) and 7 W (6 at 2.65 and 1 at 2.66 Å)", "V3": "7 W (1 at 2.63, 3 at 2.65 and 3 at 3.06 Å) and 7 V (1 at 2.64, 3 at 2.66 and 3 at 3.05 Å)", "W1": "4 W (1 at 2.63 and 3 at 3.06 Å) and 10 V (7 at 2.65 and 3 at 3.06 Å)", "W2": "8 V (1 at 2.63, 3 at 2.65 and 4 at 2.66 Å) and 6 W (3 at 3.06 and 3 at 3.07 Å)"}, "lowest_mixture_of_other_formulas": [{"formula": "VW", "space_group": "Imma", "share_of_atoms": 0.667, "formation_energy_eV_per_atom": -0.083, "structure_is_from": "OQMD"}, {"formula": "V2W", "space_group": "P-3m1", "share_of_atoms": 0.333, "formation_energy_eV_per_atom": -0.06, "structure_is_from": "Alexandria"}], "energy_above_that_mixture_meV_per_atom": 4}, "notes_on_the_results": {"notes": ["Another structure of this formula, one from Alexandria in space group I4/mmm, lies 8 meV per atom above the crystal.", "The relaxed crystal is itself among the listed phases, one built by analogy with a form of V₂W₄Mo₃.", "No lower state came from starting with parallel or opposed spins."]}, "run_times": {"relaxation_and_ground_state": ["The learned potential PET-OMat, first guess at the structure, which DFT may not use (9 atoms): 10 s on 4 vCPUs (AMD EPYC).", "r²SCAN single point, 14 runs (9 atoms): from 8 s (384 k-points, light settings) to 24 s (320 k-points, spin-polarised, light settings) on 4 vCPUs (AMD EPYC), summing to 3.4 min.", "r²SCAN single point, 4 runs (18 atoms, spin-polarised, light settings): from 9 s (192 k-points) to 28 s (256 k-points) on 16 vCPUs (AMD EPYC), summing to 64 s.", "r²SCAN relaxation (9 atoms, 375 k-points, 5 steps): 8 s on 16 vCPUs (AMD EPYC).", "r²SCAN single point with band energies (9 atoms, 405 k-points, bands at 202 k-points): 8 s on 16 vCPUs (Intel Xeon).", "r²SCAN single point with density of states (9 atoms, 196 k-points, 1,568-point k-mesh for the density of states): 16 s on 4 vCPUs (AMD EPYC).", "r²SCAN+SOC single point with density of states (9 atoms, 196 k-points, 1,568-point k-mesh for the density of states): 13 s on 16 vCPUs (AMD EPYC).", "Together these used 40 vCPU-minutes."]}}